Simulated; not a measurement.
{"formula": "Cu2ZnSiSe4", "space_group": "Pmn2_1", "property": "Seebeck coefficient against doping and temperature", "of": {"carriers": "electrons"}, "method": {"name": "Boltzmann equation at a constant relaxation time, on HSE06's bands with spin–orbit coupling, as our own script fitted them to its levels and r²SCAN's", "program": "The DFT code and BoltzTraP2 26.3.1", "known_error": "In our tests on 16 doped crystals with gaps under 1 eV in r²SCAN, it missed 66 measured coefficients by 20 μV/K in the median, and nine in ten by under 70."}, "notes": ["BoltzTraP2 interpolated the bands from 139 k-points that symmetry leaves distinct, and misses further points near the edges by about 2 meV.", "Each mass is that of one parabolic band with as many electrons and the same conductivity or Seebeck coefficient.", "The values without an axis are for grains of all orientations side by side.", "While one sign of carrier conducts, the coefficient depends on how the relaxation time changes with energy, and not on its length. The second set of values has scattering in proportion to the density of states, which in doped crystals missed measurements by more, nearly always falling short, and sometimes had the wrong sign.", "Doping only moves the Fermi level in the static crystal's bands, which is crude at 10²¹ per cm³. Phonon drag and polarons are left out, and whether the crystal can be so doped or so heated isn't calculated.", "The remaining notes are on the crystal's structure and ground state.", "r²SCAN puts Cu's and Ag's filled d levels too high, so such a compound's gap is typically 0.6 to 1.1 eV too narrow, and can close."], "caution": "Some of these results are doubtful; see the notes after them.", "structure": {"cell": {"a": 7.738, "b": 6.772, "c": 6.452}, "sites": [["Cu", "4b", 0.2478, 0.1732, 0], ["Zn", "2a", 0, 0.3484, 0.4898], ["Si", "2a", 0, 0.6687, 0.9899], ["Se", "2a", 0, 0.3493, 0.8726], ["Se", "2a", 0, 0.6813, 0.3471], ["Se", "4b", 0.2399, 0.8369, 0.8703]], "relaxed_in": "r²SCAN", "starting_structure": "a calculated one from the Materials Project"}, "values": {"net_doping_per_cm3": [1e+18, 1e+19, 1e+20, 1e+21], "seebeck_coefficient_microvolt_per_K": {"300 K": [-260, -99, -34, null], "600 K": [-353, -171, -78, null], "900 K": [-422, -235, -125, null]}, "seebeck_coefficient_with_scattering_by_density_of_states_microvolt_per_K": {"300 K": [-209, -61, 17, null], "600 K": [-294, -116, 11, null], "900 K": [-347, -159, -9, null]}, "seebeck_coefficient_by_axis_microvolt_per_K": {"a": {"300 K": [-262, -101, -40, null], "600 K": [-358, -177, -93, null], "900 K": [-435, -251, -150, null]}, "b": {"300 K": [-260, -98, -32, null], "600 K": [-351, -169, -71, null], "900 K": [-416, -229, -109, null]}, "c": {"300 K": [-258, -97, -28, null], "600 K": [-348, -165, -58, null], "900 K": [-409, -221, -95, null]}}, "conductivity_over_relaxation_time_1e18_per_ohm_m_s": {"300 K": [0.17, 1.6, 11, null], "600 K": [0.15, 1.5, 11, null], "900 K": [0.14, 1.3, 9.7, null]}, "conductivity_over_relaxation_time_by_axis_1e18_per_ohm_m_s": {"a": {"300 K": [0.19, 1.8, 15, null], "600 K": [0.18, 1.7, 14, null], "900 K": [0.17, 1.6, 14, null]}, "b": {"300 K": [0.15, 1.4, 9.2, null], "600 K": [0.13, 1.3, 8.7, null], "900 K": [0.12, 1.1, 7.8, null]}, "c": {"300 K": [0.16, 1.5, 9.3, null], "600 K": [0.15, 1.4, 8.6, null], "900 K": [0.13, 1.2, 7.6, null]}}, "undoped_seebeck_coefficient_microvolt_per_K": {"900 K": -615}, "undoped_seebeck_coefficient_with_scattering_by_density_of_states_microvolt_per_K": {"900 K": -914}, "undoped_seebeck_coefficient_by_axis_microvolt_per_K": {"a": {"900 K": -458}, "b": {"900 K": -765}, "c": {"900 K": -718}}, "undoped_conductivity_over_relaxation_time_1e18_per_ohm_m_s": {"900 K": 0.00015}, "undoped_conductivity_over_relaxation_time_by_axis_1e18_per_ohm_m_s": {"a": {"900 K": 0.00019}, "b": {"900 K": 0.00012}, "c": {"900 K": 0.00013}}, "undoped_carriers_of_each_sign_per_cm3": {"900 K": 870000000000000.0}, "fermi_level_above_the_conduction_band_bottom_eV": {"300 K": [-0.01, 0.09, 0.38, null], "600 K": [-0.08, 0.07, 0.35, null], "900 K": [-0.18, 0.02, 0.31, null]}, "conductivity_mass_in_electron_masses": {"300 K": [0.17, 0.18, 0.26, null], "600 K": [0.18, 0.19, 0.27, null], "900 K": [0.21, 0.21, 0.29, null]}, "seebeck_mass_in_electron_masses": {"300 K": [0.16, 0.16, 0.25, null], "600 K": [0.17, 0.17, 0.29, null], "900 K": [0.19, 0.2, 0.34, null]}, "highest_power_factor_over_relaxation_time_1e10_W_per_m_K2_s": {"300 K": 3.3, "600 K": 14, "900 K": 28}, "doping_at_that_power_factor_per_cm3": {"300 K": 2e+20, "600 K": 3e+20, "900 K": 4e+20}, "seebeck_coefficient_at_that_power_factor_microvolt_per_K": {"300 K": -41, "600 K": -79, "900 K": -108}, "with_a_coefficient_of_at_least_100_microvolt_per_K": {"highest_power_factor_over_relaxation_time_1e10_W_per_m_K2_s": {"300 K": 1.6, "600 K": 4.5}, "doping_at_that_power_factor_per_cm3": {"300 K": 6e+18, "600 K": 2e+19}, "seebeck_coefficient_at_that_power_factor_microvolt_per_K": {"300 K": -132, "600 K": -123}}, "gap_of_these_bands_eV": 1.64}, "ground_state": {"method": "r²SCAN", "program": "dft", "energy_above_hull_meV_per_atom": 4, "magnetic_order": "none"}, "notes_on_the_results": {"notes": ["The bands are r²SCAN's, corrected by a fit to HSE06's own levels at 50 k-points. Near the edges the fit misses a point that is left out of it by about 10 meV, on average.", "The bands have a gap of 1.64 eV, against a gap of 0.90 eV in r²SCAN with spin–orbit coupling.", "Within 0.3 eV of their bottom, the conduction bands have minima at Γ (one valley). Near the valence band's top the fit misses one of HSE06's own levels by 28 meV.", "The undoped values hang on the gap, and the coefficient above all on the assumption that electrons and holes have the same relaxation time. At 900 K they hold only for a perfect crystal, since a real one's defects can outnumber so few carriers. At 900 K the coefficient can be tens of μV/K off, since the sums count no state over 18 kT from the Fermi level. At 300 and 600 K the gap is too wide for the sums to give them.", "A null Seebeck coefficient at one doping is where the Fermi level would lie over 0.5 eV beyond the gap, which wasn't calculated.", "The highest power factor is sought among the dopings of 10¹⁷ to 10²¹ per cm³ that give the coefficient the carriers' own sign, and leave the Fermi level within 0.5 eV of the gap. At 300, 600 and 900 K it is still rising at one of those limits. At 300 and 600 K its coefficient is under 100 μV/K in size, so the carriers' own conduction of heat would leave a poor thermoelectric."]}, "run_times": {"this_property": ["r²SCAN+SOC single point with band energies, 7 runs (16 atoms, 54 k-points): from 30 s (bands at 8 k-points) to 62 s (bands at 38 k-points) on 16 vCPUs (AMD EPYC), summing to 5.5 min.", "Gaussian-process model of a hybrid's correction to the bands, 4 runs: 2 to 3 s each on 4 vCPUs (AMD EPYC), summing to 9 s.", "HSE06+SOC single point with band energies, 7 runs (16 atoms, 3×3×3 k-mesh, bands at 6 k-points, light settings): 5.8 to 8.1 min each on 16 vCPUs (AMD EPYC), summing to 50 min.", "BoltzTraP2, band interpolation and Boltzmann transport (16 atoms, 18 bands, 139 irreducible k-points): 10 s on 4 vCPUs (AMD EPYC).", "BoltzTraP2, band interpolation and search for valleys (16 atoms, 18 bands, 139 irreducible k-points): 5 s on 4 vCPUs (AMD EPYC).", "Together these used 15 vCPU-hours."]}}